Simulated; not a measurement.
{"step": "Ir(acac)(CO)2* → Ir(CH3C(O)CC(CH3)O)(CO)2* + H*", "covered_by": "CO*, 9 in the cell, or 5.6 a nm²", "abbreviations": {"acac": "acetylacetonate, C5H7O2"}, "face": "Ir(111)", "about": "Part of a network of reactions for the thermal atomic layer deposition of Ir on itself. The slab was cut from the crystal at rev-vdW-DF2's lattice (a = 3.859 Å), and is 11.1 Å thick, with its lowest 67% of atoms held. In rev-vdW-DF2's tests of this slab with Cl, CO and an adatom, a finer k-mesh than the energies' moved an energy of adsorption by up to 0.02 eV (1.0%), a wider cell (where the site was the same) by 0.05 eV (2.3%), and more held layers by 0.06 eV (2.9%), where the percentages are of those energies' mean size.", "method": "Plane-wave PAW DFT in our DFT code. rev-vdW-DF2 made the structures and vibrations, from starts that learned potentials proposed, and r²SCAN+rVV10, optB88-vdW and RPBE are single points on those structures. optB88-vdW is close kin to rev-vdW-DF2, so their agreement shows little. RPBE has no dispersion, so it binds large fragments too weakly, to the slab and to each other. A star marks what is adsorbed. Energies are electronic, with no zero-point energy unless they say so. PET-MAD ran with D3 dispersion. The slab is Ir150, with its lowest 100 atoms held, in a cell of 1.61 nm² by 27.5 Å, with a dipole correction. Its k-mesh is 2×2 shifted for structures and 3×3 shifted for energies, which are extrapolated from a Gaussian smearing of 0.2 eV. Each energy had a search for lower electronic states. rev-vdW-DF2's also tested for a magnet, and the other methods have spin only where it found one. In a bond or a structure the slab's atoms are marked (s) and the layer's (l), and z is from the slab's highest atom under the layer alone. Atoms count as bonded within 1.22 times the sum of their covalent radii plus 0.1 Å, and hollows of different stacking aren't told apart. Wavenumbers are with the slab held still, so by the reduced mass the stretch of a bond to one of its atoms is too low, by up to about half where that atom is much the lighter. The layer is held still too, so the stretch of a heavy atom's bond to one of its light atoms can be several times too low. The layer's copies are spectators, and whatever the equation names is added to them. Every structure has that same count, which stay whole on the slab but are arranged anew, and its energy is taken against the layer alone, as its own search arranged it, which needn't be the lowest way. What is added can squeeze the spectators into the rest of a small cell, which can cost more than on a wide face at this coverage. Only a metal atom that is added, bare or in a complex, may bond to spectators, and not if one of its ligands is their like. Any other bond to one counts as another species, and so as another step. Whether such a layer would form, or last at a process's temperature, isn't tested here. Each reactant and product is at its lowest found, in a cell of its own with the whole layer. But Ir(acac)(CO)2* was sought by landing the free molecule, so a lower form may lie behind a barrier. A path may pass through such a form, and the values still count from the given one.", "the_layer_alone_in_rev-vdW-DF2": {"copies_by_their_bonds": {"C to 1 Ir": 9}}, "search": "The learned potential PET-MAD began 18 scans and 40 guesses with the bonds half made, tried tops in 64 further arrangements of the spectators, and refined the lowest. DFT tried 3 of its lowest paths, and a lower one may exist. Moves between sites, of the spectators too, are taken to be faster than the step.", "known_errors": ["Against 15 barriers of small molecules on Ru, Rh, Ir and NiAl, derived from measurements (three are those of functionals that match molecular beams, one of them RPBE), the mean absolute error was 0.41 eV (46% of the mean size) in rev-vdW-DF2, 0.50 (55%) in r²SCAN+rVV10, 0.35 (39%) in optB88-vdW and 0.16 (18%) in RPBE. On average rev-vdW-DF2 put the 7 from the gas 0.56 eV (77%) too low, the 5 splittings on the surface 0.29 eV (31%) too low and the 3 recombinations 0.28 eV (22%) too high. In rev-vdW-DF2, 29 differences between them of over 0.2 eV (0.87 on average) were 58% off, and 86% had the right sign. So rev-vdW-DF2 missed our pass mark (0.2 eV and 25%, with differences under 50% off and 85% right in sign). RPBE met it. Trends between faces are barely tested. No measured case had a halogen, a precursor or a large ligand, or was on Mo or a silicide.", "In all 26 whole reactions that were checked against tabulated enthalpies (of metal halides, carbonyls and RuO₄), all four methods put the way from the gaseous precursor to the film too far uphill, by a mean 1.6 to 1.9 eV a molecule (47% to 57% of the mean size). Their spread doesn't show this error, and how it's shared among the steps is unknown.", "That check is of clean faces. Among spectators only two values were checked, water's binding among O on Ru and CO's barrier to burning among O on Rh (with 0.44 of a layer, against the measured 0.5), and the mean absolute error was 0.18 eV (20% of the mean size) in rev-vdW-DF2, 0.33 (37%) in r²SCAN+rVV10, 0.18 (21%) in optB88-vdW and 0.27 (30%) in RPBE. These are too few for a pass.", "A lower arrangement may exist. A fragment that is no step's reactant has seldom had such a start.", "Of 161 random states and tops on covered faces, a search twice as long from another seed found one lower by over 0.1 eV for 29 (18%), by 1.12 eV at most, and only a higher one for 25. It found one for 1 of the 2 that had none.", "In 14 random cases with no spin in the narrower cells, VASP's r²SCAN+rVV10 gave the saddles' heights over their two ends within 0.008 eV of this program's on average (1.0% of their mean size), and 0.04 eV at worst."], "outcome": "The top is a saddle that was converged on DFT's forces, with a negative curvature along its mode. DFT relaxations from its two sides gave the structures before and after it. Those could stop at 0.05 eV/Å, so either may be a shelf and no true minimum.", "top_above_the_reactants_eV": {"covered": {"rev-vdW-DF2": 1.14, "r²SCAN+rVV10": 1.04, "optB88-vdW": 1.34, "RPBE": 2.19, "range": "1.15 eV, 81% of their mean size (0.30 eV without RPBE)"}, "clean": {"rev-vdW-DF2": 1.02, "r²SCAN+rVV10": 0.99, "optB88-vdW": 1.22, "RPBE": 1.53}}, "top_above_the_free_molecule_eV": {"covered": {"rev-vdW-DF2": -0.96, "r²SCAN+rVV10": -1.63, "optB88-vdW": -0.82, "RPBE": 2.55, "range": "4.18 eV, 281% of their mean size (0.81 eV without RPBE)", "signs": "differ, but only by RPBE's"}, "clean": {"rev-vdW-DF2": -1.97, "r²SCAN+rVV10": -2.58, "optB88-vdW": -1.78, "RPBE": 0.57}}, "top_above_the_products_eV": {"covered": {"rev-vdW-DF2": 1.5, "r²SCAN+rVV10": 1.54, "optB88-vdW": 1.62, "RPBE": 1.73, "range": "0.23 eV, 14% of their mean size (0.12 eV without RPBE)"}, "clean": {"rev-vdW-DF2": 1.24, "r²SCAN+rVV10": 1.31, "optB88-vdW": 1.25, "RPBE": 1.23}}, "reaction_energy_eV": {"covered": {"rev-vdW-DF2": -0.37, "r²SCAN+rVV10": -0.5, "optB88-vdW": -0.29, "RPBE": 0.46, "range": "0.96 eV, 237% of their mean size (0.21 eV without RPBE)", "signs": "differ, but only by RPBE's"}, "clean": {"rev-vdW-DF2": -0.22, "r²SCAN+rVV10": -0.32, "optB88-vdW": -0.03, "RPBE": 0.31}}, "rise_of_the_top_from_the_clean_face_eV": {"rev-vdW-DF2": 1.0, "r²SCAN+rVV10": 0.94, "optB88-vdW": 0.96, "RPBE": 1.99, "range": "1.05 eV, 86% of their mean size (0.06 eV without RPBE)", "signs": "agree"}, "entrance": "PET-MAD pressed the molecule through the layer onto the slab and lifted it off in several ways, and DFT relaxed only the highest point of the lowest one or two, with the height of its centre held and springs that keep its bonds from stretching far, which can raise it. A point whose layer then moved by over 0.8 Å is passed over, so the easiest way in may be lower. It lay 4.1 Å from the slab, and at -0.24 eV against the free molecule in rev-vdW-DF2. So no clear barrier over the gas was seen, but the potential may hide one further in.", "rates": {"about": "By transition-state theory, at kT/h over the highest in free energy of the top and the two sides, with no tunnelling, diffusion or count of equivalent paths. Where two fragments meet, a constant is per site, and is to be multiplied by both coverages. The adsorbate's atoms vibrate harmonically on a rigid slab, with imaginary modes and those under 50 cm⁻¹ raised to that, which understates the entropy of what is loosely bound. They leave out the layer's own vibrations and the entropy of its arrangements.", "°C": [200, 300, 400], "forward": {"rev-vdW-DF2_zero_point_change_to_the_top_eV": -0.21, "rev-vdW-DF2_prefactor_over_the_top_at_300_°C_per_s": "1.4e+12", "log10_rate_constant_per_s": {"rev-vdW-DF2": [2.1, 3.9, 5.2], "r²SCAN+rVV10": [3.2, 4.8, 5.9], "optB88-vdW": [0.0, 2.2, 3.7], "RPBE": [-9.1, -5.4, -2.7], "range": [12.3, 10.2, 8.6], "range_without_RPBE": [3.2, 2.6, 2.2]}}, "backward": {"rev-vdW-DF2_zero_point_change_to_the_top_eV": -0.04, "rev-vdW-DF2_prefactor_over_the_top_at_300_°C_per_s": "1.2e+12", "log10_rate_constant_per_s": {"rev-vdW-DF2": [-3.5, -0.8, 1.1], "r²SCAN+rVV10": [-3.9, -1.1, 0.9], "optB88-vdW": [-4.8, -1.8, 0.3], "RPBE": [-5.9, -2.8, -0.6], "range": [2.4, 2.0, 1.7], "range_without_RPBE": [1.3, 1.0, 0.8]}}, "from_the_gas": {"about": "Of an ideal gas that is trapped at every collision, and then either leaves or takes this step, on 15 sites a nm². It assumes a free way to where the path begins, which may be a ready hole in the layer, so the real chance may be orders of magnitude lower.", "collisions_per_site_and_s_at_10_Pa": [4300.0, 3900.0, 3600.0], "log10_chance_per_collision_if_the_way_in_is_free": {"rev-vdW-DF2": [0.0, 0.0, 0.0], "r²SCAN+rVV10": [0.0, 0.0, 0.0], "optB88-vdW": [0.0, 0.0, -0.2], "RPBE": [-32.9, -28.3, -25.1], "range": [32.9, 28.3, 25.1], "range_without_RPBE": [0.0, 0.0, 0.2]}}}, "in_rev-vdW-DF2": {"apart": {"Ir(acac)(CO)2*": "Ir to 3 Ir; C to 1 Ir (×2)", "Ir(CH3C(O)CC(CH3)O)(CO)2*": "Ir to 3 Ir; C to 2 Ir; O to 1 Ir", "H*": "H to 1 Ir"}, "along_the_path": {"before": {"eV_against_the_top_on_the_structures_mesh": -0.11, "parting_C8–H9_Å": 1.17, "bonded": "Ir to 3 Ir; C to 1 Ir (×2); C to 2 Ir; H to 1 Ir"}, "top": {"eV_against_the_top_on_the_structures_mesh": 0.0, "parting_C8–H9_Å": 1.45, "bonded": "Ir to 3 Ir; C to 1 Ir (×2); C to 2 Ir; H to 1 Ir"}, "after": {"eV_against_the_top_on_the_structures_mesh": -0.52, "parting_C8–H9_Å": 2.73, "bonded": "Ir to 3 Ir; C to 1 Ir (×2); C to 2 Ir; H to 2 Ir"}}, "at_the_top": {"bonds_to_the_slab_Å": {"Ir1–Ir(s)": [2.6, 2.68, 2.69], "C6–Ir(s)": [2.25], "C8–Ir(s)": [2.15, 2.17], "H9–Ir(s)": [1.66], "C16–Ir(s)": [2.0]}, "own_bonds_Å": {"C2–C6": 1.52, "Ir1–O7": 2.03, "C6–O7": 1.34, "C6–C8": 1.53, "C8–C10": 1.51, "C10–C11": 1.5, "Ir1–O15": 2.35, "C10–O15": 1.25, "Ir1–C16": 2.05, "C16–O17": 1.18, "Ir1–C18": 1.87, "C18–O19": 1.15}, "bader_charge_e": -0.11, "bader_charges_e": {"Ir1": 0.75, "C2": 0.02, "C6": 0.56, "O7": -0.98, "C8": -0.22, "C10": 0.88, "C11": -0.0, "O15": -1.04, "C16": 0.81, "O17": -1.07, "C18": 0.99, "O19": -1.08}, "work_function_eV": {"the_layer_alone": 6.1, "with_it": 5.73}, "wavenumbers_cm-1": "653i 59 73 81 87 103 109 130 138 147 163 187 210 221 245 245 266 279 352 387 422 444 452 465 471 494 529 533 581 619 660 666 809 863 938 951 978 997 1113 1165 1185 1326 1334 1391 1395 1401 1414 1541 1799 1966 2016 2905 2924 2964 2971 3020 3071", "to_the_nearest_spectators_Å": ["O7–C(l) 2.75", "H5–O(l) 2.95", "O19–O(l) 2.98"], "structure_Å": "Ir1 0.00 0.00 1.99; C2 -3.96 -1.22 2.78; H3 -3.94 -0.78 3.79; H4 -4.92 -0.97 2.30; H5 -3.89 -2.31 2.89; C6 -2.77 -0.70 1.98; O7 -1.63 -1.06 2.58; C8 -2.77 0.77 1.56; H9 -4.20 1.06 1.52; C10 -2.40 1.68 2.70; C11 -3.42 2.58 3.34; H12 -4.22 1.95 3.78; H13 -3.90 3.21 2.58; H14 -2.96 3.19 4.11; O15 -1.26 1.57 3.20; C16 1.44 1.46 1.91; O17 1.96 2.17 2.69; C18 1.07 -0.96 3.19; O19 1.77 -1.56 3.88; Ir(s) 0.06 -1.34 -0.24; Ir(s) -1.40 1.01 -0.08; Ir(s) 1.39 1.04 -0.04; Ir(s) -2.76 -1.36 -0.16; Ir(s) -4.10 1.04 -0.13; C(l) -1.11 -3.65 1.81; O(l) -6.57 -3.53 2.96; O(l) 3.65 -3.68 2.95"}}, "notes": ["Some of the clean face's values are from a cell of another width.", "In RPBE the reactant lies above the free molecule at this structure, so barriers and rates from that state mean little there."], "run_times": ["a search for a fragment's layers with the learned potential PET-MAD (212 atoms): 5,103 s on 16 vCPUs (AMD EPYC).", "anneals by molecular dynamics, and relaxations with a learned potential, and not DFT (168 atoms): 141 s on one shared H100.", "relaxations with a learned potential, and not DFT (168 atoms): 1 s on one shared H100.", "rev-vdW-DF2 relaxation of a slab in our DFT code, 4 runs (168 atoms): 200 to 463 s each on 16 vCPUs (AMD EPYC, Intel Xeon).", "a run of our DFT code that needed more memory, 2 runs (168 to 187 atoms): 475 to 598 s each on 16 vCPUs (Intel Xeon).", "rev-vdW-DF2 single point on a slab in our DFT code, with a search for lower electronic states, 2 runs (168 to 187 atoms): 722 to 3,318 s each on 32 vCPUs (AMD EPYC, Intel Xeon).", "a search for a fragment's poses with the learned potential PET-MAD (169 atoms): 3,458 s on 16 vCPUs (AMD EPYC).", "a search for a step's saddles with the learned potential PET-MAD, 2 runs (169 to 187 atoms): 1,026 to 1,723 s each on 16 vCPUs (AMD EPYC).", "a search for a fragment's poses among spectators with the learned potential PET-MAD (187 atoms): 2,401 s on 16 vCPUs (AMD EPYC).", "rev-vdW-DF2 search for a saddle and its ends in our DFT code, with the learned potential PET-MAD choosing the steps (187 atoms): 2,625 s on 16 vCPUs (AMD EPYC).", "r²SCAN+rVV10 single point on a slab in our DFT code, with a search for lower electronic states, 2 runs (168 to 187 atoms): 731 to 873 s each on 16 vCPUs (AMD EPYC, Intel Xeon).", "optB88-vdW single point on a slab in our DFT code, with a search for lower electronic states, 2 runs (168 to 187 atoms): 217 to 376 s each on 16 vCPUs (AMD EPYC, Intel Xeon).", "RPBE single point on a slab in our DFT code, with a search for lower electronic states, 2 runs (168 to 187 atoms): 168 to 376 s each on 16 vCPUs (AMD EPYC, Intel Xeon).", "rev-vdW-DF2 single point on a slab in our DFT code, with a search for lower electronic states (168 atoms): 240 s on 16 vCPUs (Intel Xeon).", "rev-vdW-DF2 force constants of an adsorbate by finite differences in our DFT code, 4 runs (187 atoms): 2,084 to 2,816 s each on 16 vCPUs (AMD EPYC, Intel Xeon)."]}